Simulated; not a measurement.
{"title": "A matched pair for the selective deposition of Mo: MoCl₅, with SiMe₃(NMe₂) as the inhibitor, on H-covered Ru and on SiO₂", "precursor": "MoCl₅ [molybdenum pentachloride]", "inhibitor": "SiMe₃(NMe₂) [(dimethylamino)trimethylsilane]", "co-reactant": "H₂ [hydrogen]", "series": ["Selective deposition: MoCl₅ [molybdenum pentachloride], after SiMe₃(NMe₂) [(dimethylamino)trimethylsilane], on two surfaces. The first is each member in turn, and the second is amorphous SiO₂ with 4.1 OH per nm²"], "method": "Plane-wave PAW DFT, on periodic slabs. Learned potentials quenched any glass and proposed the poses and paths, and r²SCAN+rVV10 refined the lowest, so it gives the structures, bond lengths and charges. The other functionals' energies are single points on those structures, with hybrids only where the slab has a gap. A lower pose or path may exist, and only a few sorts of first reaction were searched. On a layer those were up to three sorts at what is left of the surface, and one attack on the inhibitor.", "known_errors": "Such calculations failed our test of whether they predict a measured selectivity. A kinetic rule, which we fixed beforehand, turned their energies into a call of growth on one surface, on the other, or with no selectivity. It was right for 22 of 50 published cases (44%), where always saying “no selectivity” is right for 25. Of the 25 selective cases it got 6 and had 3 backwards, and it called 9 of the other 25 selective. Where all the functionals agreed it was right for 19 of 38. On 24 further cases it got 11, as does that same guess. This tests the slabs, the energies and that rule together, and says nothing of any one energy's accuracy. The simpler comparisons of rates that are given here weren't tested themselves, and neither they nor the methods' agreement should be read as a forecast of whether or where a film grows. Each surface is one small, ideal patch, which is taken to stay as it is. A rate is that of the most reactive site that was found, however scarce, so a face with few such sites can seem as reactive as one with many. Steps, grain boundaries, dirt, later reactions, the precursor's decomposition in the gas and the growth of nuclei are left out, so a ratio of first steps' rates isn't a film's selectivity. This method's transition states missed our check against measurements: r²SCAN+rVV10 put 18 of 19, mostly of small molecules on silicon and metals, lower against the gas than experiments do, and was off by 0.38 eV on average (76% of their mean size, or 3.7 decades in a rate at 250 °C), and rev-vdW-DF2 by 0.30 eV (59%). A second check judged r²SCAN+rVV10's mean errors by pass marks that we fixed beforehand. Its measurements are mostly of small molecules, and its desorptions mostly of weakly bound ones, near 200 K. The 55 free-energy barriers to desorption from metals were 22% off, mostly too high, which passes, but is no better than guessing one value for all (rev-vdW-DF2 was 30% off, mostly too low, and misses). Without Au and Ag r²SCAN+rVV10's error is 32%, which would miss. The 31 on bare oxides and graphite were 18% off, which passes (rev-vdW-DF2 was 29% off, and misses). The 20 prefactors of desorption were 1.5 decades off, mostly too high, which only just passes, but is no better than guessing one value for all. The 16 free-energy barriers to a first reaction on metals were 26% off, mostly too low, which misses (rev-vdW-DF2 was 26% off, mostly too low, and misses). The 14 free-energy barriers to a layer's decomposition on metals were 51% off, mostly too high, which misses, and is no better than guessing one value for all (rev-vdW-DF2 was 50% off, and misses). The worst was four times too high, in a perfect layer that left its fragments no free site, and 3 more layers gave no value. The 10 chances that a precursor reacts at a collision were 4.2 decades off, too high in 8, which misses, and is no better than guessing one value for all (rev-vdW-DF2 was 4.0 decades off, too high in 8, and misses). About half of those references are our estimates from the dose that saturates a face, whereas the calculation is for its best site. The 12 chances that H₂ or CH₄ reacts at a collision with a metal were 1.6 decades off, too high in 12, which passes (rev-vdW-DF2 was 1.0 decades off, too high in 10, and passes). The 43 full layers' densities were 27% off, which misses. On metals the outcome was right for 42 of 43 molecules that react on heating, and 18 of 27 that leave whole, which misses. Another 5 of its slowest cases hadn't ended. No rate was checked for a precursor of Mo, Ru or Hf, on a native oxide, or for any precursor on a layer. The SiO₂ slab isn't in its lowest form. The values here count from the slab as it was prepared, unless they say otherwise.", "definitions": "Energies are electronic ones, in eV, with no zero-point term. A binding energy, a top and a reaction energy count from the surface and the molecule apart, and are negative where they lie lower. A reaction's top is its highest saddle, or what stands in for one, and its products may lie higher still. Its barrier is that top above the whole molecule's bound state, as it's given. No barrier was searched between that state and the gas or a path's start, so the desorption barrier is taken as the binding's size. A reaction's values are those of the site where its path was followed, and its product may lie lower at another. A table of the fastest reaction's rates takes each method's own fastest at each temperature. But on a layer each reaction's way in from the gas was followed too, and gives the top where it's the harder step. A layer's loss counts from the intact layer, with any co-reactant apart. It's that of one of the better-held molecules, so a weaker one may go sooner, and the last ones later. A method that has no value for it is given r²SCAN+rVV10's in the fates. Those and the uptakes are a freshly dosed layer's, before any co-reactant. A star marks what is bound to the surface, and ·H a molecule or ligand that has taken up a hydrogen.", "rates": {"about": "Rates are by transition-state theory, from each named method's energies on r²SCAN+rVV10's structures, with a value for each temperature. The spread is the range of the methods' logarithms. rev-vdW-DF2 and optB88-vdW are close kin, so their agreement shows little. Gases are ideal, with their translation, rigid rotation, symmetry number and spin. Calculated vibrations are r²SCAN+rVV10's harmonic ones, of the whole molecule and of the surface's light atoms that it engages. A small imaginary one counts as real, and any under 50 cm⁻¹ is raised to that. Vibrations from the clean face are r²SCAN+rVV10's harmonic ones for the same sort of state without the inhibitor, so they leave out any entropy that crowding takes. Estimated vibrations come from a rule of ours, which turns a gas's rigid motions into soft vibrations and is fitted to calculated ones, so their prefactors are only typical ones. On 919 calculated states, most of them outside that fit, it misses the free energy's thermal part by 12% on average (about 13-fold in a rate at 280 °C), and by far more with bulky ligands, so it's shifted to match a like calculated state where there is one. Every site is taken to cover 0.2 nm², to match the calculated one, to ignore its neighbours and to trap each molecule that strikes it while it's empty. Desorption follows from that by detailed balance. “At once” marks a constant over kT/h, about 10¹³ s⁻¹, where this theory fails and no spread is given. A reaction's rate is how fast an unreacted site is converted for good, if that were its only reaction. A product can fall back until its by-product leaves, or until a further step uses it up, which is assumed to take a second. Only the time that a site spends unreacted is counted, so a rate can exceed that step's. A layer's group that leaves as a molecule counts as lost only once it's in the gas. An H atom that splits off an arriving molecule on a metal is assumed not to return. The rate includes the wait for a molecule, so it can't exceed the collisions, and methods that all reach that limit may still differ on the barrier. Tunnelling, other conformers and a weakly bound molecule's free gliding are left out, so the spread isn't the whole error. These are single steps on an ideal face, and not rates of growth.", "celsius": [250, 400, 550], "pressures_Pa": {"precursor": 10, "inhibitor": 100, "co-reactant": 100}}, "surfaces": {"H-covered Ru": {"is": "Ru(0001), with a full layer of H in fcc hollows", "work_function_eV": {"r²SCAN+rVV10": 5.07}}, "SiO₂": {"is": "amorphous SiO₂ with 4.1 OH per nm²", "note": "This is one patch of 1.5 nm² of one glass, whose sites differ from each other and from other patches'. It has strained small rings, and hollows about 5 Å deep.", "slab's_band_edges_from_the_vacuum_eV": {"r²SCAN+rVV10": {"highest_filled": -8.15, "lowest_empty": -1.93}, "HSE06-D3(BJ)": {"highest_filled": -9.09, "lowest_empty": -1.75}}}}, "precursor_on_the_clean_surfaces": {"H-covered Ru": {"cell": "1.01 nm², 80 atoms before the gas, 3×3 k-points and 510 eV", "doubts": ["A ligand's leaving with one of the face's H wasn't among the sorts that were searched, and its top might be lower.", "Some of these results are doubtful; see the notes after them."], "whole_molecule": {"held_by": "its charge, as an ion, with no bond or hydrogen bond, going by distances", "shortest_distances_Å": {"its Cl to the face's Ru": 3.06}, "its_most_stretched_bond": "Mo–Cl, by 5%", "bader_charge_of_the_bound_molecule_e": -0.41, "binding_energy_eV": {"r²SCAN+rVV10": -0.83, "rev-vdW-DF2": -0.63, "optB88-vdW": -0.78, "spread": "0.20 eV (24%)"}, "vibrations": "calculated", "desorption": {"log10_prefactor_per_second_at_400_C": 16.5, "log10_rate_constant_per_second": {"r²SCAN+rVV10": [9.8, 11.3, 12.2], "rev-vdW-DF2": [11.8, 12.8, "at once"], "optB88-vdW": [10.3, 11.7, 12.5], "spread": [2.0, 1.5, null]}}}, "fastest_reaction_by_r²SCAN+rVV10_at_400_C": {"equation": "MoCl₅ → MoCl₄* + Cl*", "doubts": ["Some of these results are doubtful; see the notes after them."], "sort": "scission of its Mo–Cl bond", "lengths_at_its_top_Å": {"Mo–Cl, parting": 2.74}, "bader_charge_of_the_gas's_atoms_at_its_end_e": -0.51, "barrier_eV": {"r²SCAN+rVV10": 0.41, "rev-vdW-DF2": 0.39, "optB88-vdW": 0.4, "spread": "0.02 eV (5%)"}, "top_eV": {"r²SCAN+rVV10": -0.43, "rev-vdW-DF2": -0.23, "optB88-vdW": -0.38, "spread": "0.20 eV (47%)"}, "reaction_energy_eV": {"r²SCAN+rVV10": -1.15, "rev-vdW-DF2": -0.68, "optB88-vdW": -0.81, "spread": "0.47 eV (41%)"}, "vibrations": "calculated", "log10_prefactor_per_second_at_400_C": 11.7, "notes_on_the_results": {"doubts": ["By r²SCAN+rVV10 at 400 °C its product mostly falls back, so its rate rests on the assumed further step, and would be higher if that is quicker, as when its parts move apart on the metal or one of them desorbs.", "Its reaction energy is that of a lower form of the product, to which no way was calculated."]}}, "log10_rate_of_the_fastest_reaction_per_site_per_second": {"r²SCAN+rVV10": [-2.7, -4.9, -6.3], "rev-vdW-DF2": [-7.2, -8.5, -9.2], "optB88-vdW": [-5.9, -7.4, -8.4], "spread": [4.5, 3.6, 2.9]}, "notes_on_the_results": {"doubts": ["The bound molecule is an ion, with a Bader charge of -0.4 e and no bond to the face. Its periodic images repel it, so a lone one would bind more strongly."]}}, "SiO₂": {"cell": "1.45 nm², 101 atoms before the gas, 1×1 k-points and 540 eV", "whole_molecule": {"held_by": "1 bond between its Mo and the face's O and 1 hydrogen bond between its Cl and the face's H", "shortest_distances_Å": {"its Mo to the face's O": 2.28, "its Cl to the face's H": 2.11}, "bader_charge_of_the_bound_molecule_e": -0.04, "binding_energy_eV": {"r²SCAN+rVV10": -1.08, "rev-vdW-DF2": -0.9, "optB88-vdW": -1.18, "HSE06-D3(BJ)": -1.15, "spread": "0.28 eV (26%)"}, "vibrations": "calculated", "desorption": {"log10_prefactor_per_second_at_400_C": 17.6, "log10_rate_constant_per_second": {"r²SCAN+rVV10": [8.3, 10.4, 11.7], "rev-vdW-DF2": [10.0, 11.7, 12.8], "optB88-vdW": [7.4, 9.7, 11.1], "HSE06-D3(BJ)": [7.6, 9.9, 11.3], "spread": [2.6, 2.0, 1.7]}}}, "fastest_reaction_by_r²SCAN+rVV10_at_400_C": {"equation": "O–H* + MoCl₅ → O–MoCl₄* + HCl", "doubts": ["Some of these results are doubtful; see the notes after them."], "sort": "exchange of its Cl with the face's O–H", "lengths_at_its_top_Å": {"O–H, parting": 1.83, "H–Cl, forming": 1.31, "Mo–O, forming": 1.96}, "barrier_eV": {"r²SCAN+rVV10": 0.66, "rev-vdW-DF2": 0.6, "optB88-vdW": 0.56, "HSE06-D3(BJ)": 0.64, "spread": "0.10 eV (15%)"}, "top_eV": {"r²SCAN+rVV10": -0.41, "rev-vdW-DF2": -0.31, "optB88-vdW": -0.62, "HSE06-D3(BJ)": -0.51, "spread": "0.31 eV (76%)"}, "reaction_energy_with_the_by_product_in_the_gas_eV": {"r²SCAN+rVV10": -0.2, "rev-vdW-DF2": -0.15, "optB88-vdW": -0.4, "HSE06-D3(BJ)": -0.35, "spread": "0.25 eV (125%)"}, "the_same_with_the_product_settled_to_a_lower_form_which_the_rates_do_not_use_eV": {"r²SCAN+rVV10": -0.67, "rev-vdW-DF2": -0.5, "optB88-vdW": -0.65, "HSE06-D3(BJ)": -0.72, "spread": "0.22 eV (33%)"}, "desorption_barrier_of_the_by_product_eV": {"r²SCAN+rVV10": 0.34, "rev-vdW-DF2": 0.31, "optB88-vdW": 0.4, "HSE06-D3(BJ)": 0.37, "spread": "0.09 eV (26%)"}, "vibrations": "calculated", "log10_prefactor_per_second_at_400_C": 13.3, "notes_on_the_results": {"doubts": ["Another proposed path, which might be lower, came to nothing in DFT."]}}, "log10_rate_of_the_fastest_reaction_per_site_per_second": {"r²SCAN+rVV10": [3.1, 2.3, 1.8], "rev-vdW-DF2": [2.2, 1.6, 1.2], "optB88-vdW": [4.1, 3.7, 3.1], "HSE06-D3(BJ)": [3.8, 3.0, 2.4], "spread": [1.9, 2.1, 1.9]}, "other_reactions": [{"equation": "MoCl₅ → MoCl₄* + Cl*", "no_result": "DFT followed it, but its top, its product or its rate was unsound, so its values are left out. As calculated it wasn't clearly faster than those that are given, though it might be."}]}}, "inhibitor_on_the_clean_surfaces": {"H-covered Ru": {"cell": "1.01 nm², 80 atoms before the gas, 3×3 k-points and 510 eV", "doubts": ["A ligand's leaving with one of the face's H wasn't among the sorts that were searched, and its top might be lower."], "whole_molecule": {"held_by": "no bond or hydrogen bond, going by distances", "shortest_distances_Å": {"its H to the face's Ru": 2.95}, "bader_charge_of_the_bound_molecule_e": 0.04, "binding_energy_eV": {"r²SCAN+rVV10": -0.71, "rev-vdW-DF2": -0.61, "optB88-vdW": -0.77, "spread": "0.16 eV (23%)"}, "vibrations": "calculated", "desorption": {"log10_prefactor_per_second_at_400_C": 16.6, "log10_rate_constant_per_second": {"r²SCAN+rVV10": [11.0, 12.3, 13.0], "rev-vdW-DF2": [11.9, 13.0, "at once"], "optB88-vdW": [10.4, 11.8, 12.6], "spread": [1.5, 1.2, null]}}}, "fastest_reaction_by_r²SCAN+rVV10_at_400_C": {"equation": "SiMe₃(NMe₂) → C₅H₁₄NSi* + H*, by C–H scission", "doubts": ["Some of these results are doubtful; see the notes after them."], "sort": "scission of one of its C–H bonds", "lengths_at_its_top_Å": {"C–H, parting": 2.31}, "bader_charge_of_the_gas's_atoms_at_its_end_e": 0.4, "barrier_eV": {"r²SCAN+rVV10": 1.38, "rev-vdW-DF2": 1.33, "optB88-vdW": 1.41, "spread": "0.08 eV (6%)"}, "top_eV": {"r²SCAN+rVV10": 0.67, "rev-vdW-DF2": 0.72, "optB88-vdW": 0.64, "spread": "0.08 eV (12%)"}, "reaction_energy_eV": {"r²SCAN+rVV10": 0.39, "rev-vdW-DF2": 0.46, "optB88-vdW": 0.39, "spread": "0.07 eV (18%)"}, "vibrations": "calculated", "log10_prefactor_per_second_at_400_C": 12.1, "notes_on_the_results": {"doubts": ["By r²SCAN+rVV10 at 400 °C its H could return within a second, so its rate holds only if that H is carried off.", "Its saddle is very loose, or another motion's."]}}, "log10_rate_of_the_fastest_reaction_per_site_per_second": {"r²SCAN+rVV10": [-6.1, -4.6, -3.6], "rev-vdW-DF2": [-6.5, -5.0, -3.9], "optB88-vdW": [-5.7, -4.4, -3.4], "spread": [0.8, 0.6, 0.5]}, "other_reactions": [{"equation": "SiMe₃(NMe₂) → SiMe₃* + NMe₂*", "r²SCAN+rVV10": {"top_eV": 1.65, "reaction_energy_eV": 0.7}, "notes_on_the_results": {"doubts": ["At 400 °C its product mostly falls back."]}}]}, "SiO₂": {"cell": "1.45 nm², 101 atoms before the gas, 1×1 k-points and 540 eV", "whole_molecule": {"held_by": "1 hydrogen bond between its N and the face's H", "shortest_distances_Å": {"its N to the face's H": 1.61}, "its_most_stretched_bond": "Si–N, by 3%", "bader_charge_of_the_bound_molecule_e": 0.12, "binding_energy_eV": {"r²SCAN+rVV10": -1.08, "rev-vdW-DF2": -1.06, "optB88-vdW": -1.3, "HSE06-D3(BJ)": -1.18, "ωB97M-V": -1.06, "spread": "0.24 eV (22%)"}, "vibrations": "calculated", "desorption": {"log10_prefactor_per_second_at_400_C": 18.2, "log10_rate_constant_per_second": {"r²SCAN+rVV10": [8.8, 10.9, 12.2], "rev-vdW-DF2": [9.0, 11.1, 12.4], "optB88-vdW": [6.7, 9.3, 10.9], "HSE06-D3(BJ)": [7.9, 10.2, 11.7], "ωB97M-V": [9.1, 11.1, 12.4], "spread": [2.4, 1.8, 1.5]}}}, "fastest_reaction_by_r²SCAN+rVV10_at_400_C": {"equation": "O–H* + SiMe₃(NMe₂) → O–SiMe₃* + HNMe₂", "doubts": ["Some of these results are doubtful; see the notes after them."], "sort": "exchange of its NMe₂ with the face's O–H", "lengths_at_its_top_Å": {"O–H, parting": 2.16, "H–N, forming": 1.02, "Si–O, forming": 1.93}, "barrier_eV": {"r²SCAN+rVV10": 0.45, "rev-vdW-DF2": 0.48, "optB88-vdW": 0.43, "HSE06-D3(BJ)": 0.54, "ωB97M-V": 0.38, "spread": "0.16 eV (36%)"}, "top_eV": {"r²SCAN+rVV10": -0.64, "rev-vdW-DF2": -0.59, "optB88-vdW": -0.87, "HSE06-D3(BJ)": -0.64, "ωB97M-V": -0.68, "spread": "0.28 eV (44%)"}, "reaction_energy_with_the_by_product_in_the_gas_eV": {"r²SCAN+rVV10": -0.99, "rev-vdW-DF2": -0.92, "optB88-vdW": -1.02, "HSE06-D3(BJ)": -1.01, "ωB97M-V": -1.0, "spread": "0.10 eV (10%)"}, "desorption_barrier_of_the_by_product_eV": {"r²SCAN+rVV10": 0.51, "rev-vdW-DF2": 0.47, "optB88-vdW": 0.66, "HSE06-D3(BJ)": 0.54, "ωB97M-V": 0.54, "spread": "0.19 eV (37%)"}, "vibrations": "calculated", "log10_prefactor_per_second_at_400_C": 12.1, "notes_on_the_results": {"doubts": ["An approximate top stands in for its transition state, so its rate is rough.", "Its top is a saddle that a separate search of ours found, and wasn't converged again here."]}}, "log10_rate_of_the_fastest_reaction_per_site_per_second": {"r²SCAN+rVV10": [3.3, 2.4, 1.7], "rev-vdW-DF2": [2.8, 2.0, 1.4], "optB88-vdW": [5.1, 4.1, 3.2], "HSE06-D3(BJ)": [3.3, 2.3, 1.7], "ωB97M-V": [3.7, 2.6, 2.0], "spread": [2.3, 2.1, 1.8]}}}, "inhibitor_layers": {"H-covered Ru": {"no_layer": "No layer was built, since by r²SCAN+rVV10 the whole molecule leaves within a second even at 100 °C, and no reaction that was found would leave a lasting product within an hour at 1 kPa and up to 400 °C."}, "SiO₂": {"form": "a layer of SiC₃H₉ from SiMe₃(NMe₂), held by Si–O bonds, in place of some of the face's H (SiMe₃(NMe₂) + H* → SiC₃H₉* + C₂H₇N)", "molecules_in_the_cell": 4, "molecules_per_nm2": 2.8, "height_Å": 3.1, "bonds_to_the_face": {"Si–O": {"for_each_molecule": 1.0, "mean_Å": 1.67}}, "share_of_the_face_hidden_from_above": 0.79, "widest_opening_from_above_Å": 3.2, "widest_opening_with_one_missing_Å": 5.1, "face's_protons_left_in_the_cell": {"O–H": 2}, "energy_of_adding_the_first_eV": {"r²SCAN+rVV10": -1.06, "rev-vdW-DF2": -0.97, "optB88-vdW": -1.11, "HSE06-D3(BJ)": -1.12, "ωB97M-V": -1.06, "spread": "0.15 eV (14%)"}, "loss_by_heat": {"equation": "C₃H₉OSi* + H* → C₃H₁₀OSi", "doubts": ["Some of these results are doubtful; see the notes after them."], "top_eV": {"r²SCAN+rVV10": 1.49, "rev-vdW-DF2": 1.39, "optB88-vdW": 1.46, "HSE06-D3(BJ)": 1.59, "ωB97M-V": 1.52, "spread": "0.20 eV (13%)"}, "reaction_energy_with_the_by_product_in_the_gas_eV": {"r²SCAN+rVV10": 2.16, "rev-vdW-DF2": 1.95, "optB88-vdW": 2.21, "HSE06-D3(BJ)": 2.31, "ωB97M-V": 2.17, "spread": "0.36 eV (17%)"}, "vibrations": "calculated and estimated", "log10_rate_per_molecule_per_second": {"r²SCAN+rVV10": [-1.4, 2.0, 4.1], "rev-vdW-DF2": [-0.4, 2.7, 4.7], "optB88-vdW": [-1.5, 2.2, 4.3], "HSE06-D3(BJ)": [-2.5, 1.3, 3.5], "ωB97M-V": [-1.7, 1.8, 3.9], "spread": [2.1, 1.4, 1.2]}, "notes_on_the_results": {"doubts": ["Its top has no imaginary vibration among the atoms that were moved, so it's very flat, or needs more of the face to move.", "A path with a saddle 0.28 eV lower was passed over, for its poorer product or its other stages.", "The step C₃H₉OSi* + H* → C₃H₁₀OSi uses up a cell's 2 remaining acidic H, so by itself it can take at most 2 of its 4 molecules, and only thins the layer.", "The layer is crowded, in that its weakest molecule gains 0.4 eV less than a lone one in r²SCAN+rVV10. Any one molecule's loss can relieve that, so a fast loss may only thin the layer."]}}, "loss_by_H₂": {"equation": "C₃H₉Si* + H₂ → C₃H₁₀Si + H*", "doubts": ["Some of these results are doubtful; see the notes after them."], "top_eV": {"r²SCAN+rVV10": 2.46, "rev-vdW-DF2": 2.38, "optB88-vdW": 2.44, "HSE06-D3(BJ)": 2.45, "ωB97M-V": 2.59, "spread": "0.21 eV (9%)"}, "reaction_energy_with_the_by_product_in_the_gas_eV": {"rev-vdW-DF2": 1.13, "optB88-vdW": 1.4, "HSE06-D3(BJ)": 1.21, "ωB97M-V": 1.29}, "vibrations": "calculated", "log10_rate_per_molecule_per_second": {"rev-vdW-DF2": [-19.4, -14.2, -10.9], "optB88-vdW": [-20.0, -14.7, -11.3], "HSE06-D3(BJ)": [-14.7, -11.3], "ωB97M-V": [-21.4, -15.8, -12.2]}, "notes_on_the_results": {"doubts": ["The layer is crowded, in that its weakest molecule gains 0.4 eV less than a lone one in r²SCAN+rVV10. Any one molecule's loss can relieve that, so a fast loss may only thin the layer."]}}}}, "precursor_on_a_full_layer": {"SiO₂": {"note": "These take the layer as given, though r²SCAN+rVV10 doesn't show it to stay at 400 or 550 °C.", "cell": "1.45 nm², with 149 atoms in the slab and its layer, 1×1 k-points and a cutoff of 540 eV", "not_searched": ["The clean face's reaction MoCl₅ → MoCl₄* + Cl* wasn't searched here."], "whole_molecule": {"held_by": "no bond or hydrogen bond, going by distances", "shortest_distances_Å": {"its Cl to an inhibitor's H": 2.87}, "height_of_its_Mo_above_the_undisturbed_layer's_highest_heavy_atom_Å": 1.3, "bader_charge_of_the_bound_molecule_e": -0.01, "binding_energy_eV": {"r²SCAN+rVV10": -0.56, "rev-vdW-DF2": -0.51, "optB88-vdW": -0.76, "HSE06-D3(BJ)": -0.73, "spread": "0.25 eV (45%)"}, "vibrations": "estimated", "desorption": {"log10_rate_constant_per_second": {"r²SCAN+rVV10": [12.5, "at once", "at once"], "rev-vdW-DF2": [13.0, "at once", "at once"], "optB88-vdW": [10.6, 12.0, 12.8], "HSE06-D3(BJ)": [10.9, 12.2, 12.9], "spread": [2.4, null, null]}}}, "fastest_reaction_by_r²SCAN+rVV10_at_400_C": {"equation": "O–[C₃H₉Si]* + MoCl₅ → O–MoCl₄* + [C₃H₉Si]Cl, where the inhibitor's group is in square brackets", "sort": "an attack across the Si–O bond that anchors the inhibitor", "lengths_at_its_top_Å": {"Si–O, parting": 2.84, "Si–Cl, forming": 3.61, "Mo–O, forming": 1.97}, "barrier_eV": {"r²SCAN+rVV10": 1.67, "rev-vdW-DF2": 1.73, "optB88-vdW": 1.61, "HSE06-D3(BJ)": 1.74, "spread": "0.13 eV (8%)"}, "top_eV": {"r²SCAN+rVV10": 1.11, "rev-vdW-DF2": 1.22, "optB88-vdW": 0.86, "HSE06-D3(BJ)": 1.01, "spread": "0.36 eV (32%)"}, "reaction_energy_with_the_by_product_in_the_gas_eV": {"r²SCAN+rVV10": 0.11, "rev-vdW-DF2": 0.23, "optB88-vdW": 0.24, "HSE06-D3(BJ)": 0.0, "spread": "0.24 eV (218%)"}, "desorption_barrier_of_the_by_product_eV": {"r²SCAN+rVV10": 0.28, "rev-vdW-DF2": 0.19, "optB88-vdW": 0.57, "HSE06-D3(BJ)": 0.31, "spread": "0.38 eV (136%)"}, "vibrations": "estimated", "log10_prefactor_per_second_at_400_C": 12.2}, "log10_rate_of_the_fastest_reaction_per_site_per_second": {"r²SCAN+rVV10": [-12.0, -9.5, -7.8], "rev-vdW-DF2": [-13.1, -10.3, -8.5], "optB88-vdW": [-9.6, -7.6, -6.3], "HSE06-D3(BJ)": [-11.1, -8.7, -7.2], "spread": [3.5, 2.7, 2.2]}, "other_reactions": [{"equation": "O–H* + MoCl₅ → O–MoCl₄* + HCl", "doubts": ["Some of these results are doubtful; see the notes after them."], "r²SCAN+rVV10": {"top_eV": 1.68, "reaction_energy_with_the_by_product_in_the_gas_eV": 0.57}, "notes_on_the_results": {"doubts": ["Its saddle wasn't followed down to the reactants and the products."]}}]}}, "precursor_on_a_layer_with_one_molecule_missing": {"SiO₂": {"note": "These take the layer as given, though r²SCAN+rVV10 doesn't show it to stay at 400 or 550 °C.", "cell": "1.45 nm², with 137 atoms in the slab and its layer, 1×1 k-points and a cutoff of 540 eV", "not_searched": ["The clean face's reaction MoCl₅ → MoCl₄* + Cl* wasn't searched here."], "whole_molecule": {"held_by": "no bond or hydrogen bond, going by distances", "shortest_distances_Å": {"its Cl to the face's Si": 3.53}, "height_of_its_Mo_above_the_undisturbed_layer's_highest_heavy_atom_Å": 0.4, "bader_charge_of_the_bound_molecule_e": 0.0, "binding_energy_eV": {"r²SCAN+rVV10": -0.66, "rev-vdW-DF2": -0.58, "optB88-vdW": -0.86, "HSE06-D3(BJ)": -0.81, "spread": "0.28 eV (42%)"}, "vibrations": "estimated", "desorption": {"log10_prefactor_per_second_at_400_C": 16.5, "log10_rate_constant_per_second": {"r²SCAN+rVV10": [11.6, 12.7, "at once"], "rev-vdW-DF2": [12.4, "at once", "at once"], "optB88-vdW": [9.6, 11.2, 12.2], "HSE06-D3(BJ)": [10.1, 11.6, 12.5], "spread": [2.8, null, null]}}}, "fastest_reaction_by_r²SCAN+rVV10_at_400_C": {"equation": "O–H* + MoCl₅ → O–MoCl₄* + HCl", "sort": "exchange of its Cl with the face's O–H", "lengths_at_its_top_Å": {"O–H, parting": 1.31, "H–Cl, forming": 1.47, "Mo–O, forming": 1.99}, "barrier_eV": {"r²SCAN+rVV10": 0.84, "rev-vdW-DF2": 0.98, "optB88-vdW": 0.98, "HSE06-D3(BJ)": 1.0, "spread": "0.16 eV (19%)"}, "top_eV": {"r²SCAN+rVV10": 0.18, "rev-vdW-DF2": 0.41, "optB88-vdW": 0.12, "HSE06-D3(BJ)": 0.19, "spread": "0.29 eV (161%)"}, "reaction_energy_with_the_by_product_in_the_gas_eV": {"r²SCAN+rVV10": 0.12, "rev-vdW-DF2": 0.32, "optB88-vdW": 0.11, "HSE06-D3(BJ)": 0.03, "spread": "0.29 eV (242%)"}, "vibrations": "calculated and from the clean face and estimated", "log10_prefactor_per_second_at_400_C": 12.1, "notes_on_the_results": {"doubts": ["In DFT its products didn't keep the equation's bonds while they lay together on the surface, so only their energy apart is given."]}}, "log10_rate_of_the_fastest_reaction_per_site_per_second": {"r²SCAN+rVV10": [-2.1, -1.8, -1.5], "rev-vdW-DF2": [-4.3, -3.5, -3.0], "optB88-vdW": [-1.5, -1.3, -1.2], "HSE06-D3(BJ)": [-2.2, -1.9, -1.6], "spread": [2.8, 2.2, 1.8]}, "other_reactions": [{"equation": "O–[C₃H₉Si]* + MoCl₅ → O–MoCl₄* + [C₃H₉Si]Cl, where the inhibitor's group is in square brackets", "doubts": ["Some of these results are doubtful; see the notes after them."], "r²SCAN+rVV10": {"top_eV": 1.19, "reaction_energy_with_the_by_product_in_the_gas_eV": -0.05}, "notes_on_the_results": {"doubts": ["Its saddle wasn't followed down to the reactants and the products."]}}]}}, "comparison": {"about": "These are calculated steps on ideal slabs, and no forecast of whether or where a film grows, even where the methods agree. A rule that we built on such steps called 22 of 50 published cases of selective deposition rightly (44%), where always saying “no selectivity” gets 25. What follows comes from the same states as the rates above. The precursor's uptake is how often an empty site gains it for at least a second. Where the bound molecule stays that long, every collision is assumed to count, less any that a calculated saddle before that state turns back. Otherwise it's the collisions times the chance of its likeliest reaction that leaves its central atom there. It has a range where a product can fall back or carry that atom off, or where the whole molecule, if it ignored its neighbours, would fill most sites but leaves within a second, as the further step that uses that state up takes a second or no time. Where r²SCAN+rVV10 has a by-product leave within that second, its calculated exit is the further step, and gives no range. By our own criterion the inhibitor stays where a lone molecule takes the layer's form within 100 s at 100 Pa, and then can't return to the gas within a second. A form that loses an H to a metal, or an acidic one to a bare metallic nitride's N or a metal's adsorbed O (whose hop to the metal is assumed), stays instead unless it's over 0.2 eV uphill in free energy, with that H adsorbed or gone as H₂ at 0.1 Pa, and always where we lack the H's energy. The layer is then taken to be complete, unless heat removes one of its molecules, or takes one over the top of a scission on a metal (other than a β hydrogen's), within a second, which may only thin it, and the precursor then has no rate. Nor has it where a form that wouldn't last crosses such a top, or loses one of two fragments other than H, sooner than it returns to the gas. Otherwise, where no form stays the surface is taken to be clean, though a few molecules may still break there, and where only another form does, whose layer wasn't calculated, the precursor has no rate. A layer is full by our own cut-off on what a further molecule gains, and a missing molecule's site is as it was before the inhibitor came. Further bonds, cross-links and reactions of a molecule's leftover ligands are left out, and only a few sorts of loss were searched. A form that has given off a by-product is assumed not to return, though on a hydroxylated oxide it might, by taking a neighbouring OH's proton.", "the_inhibitor's_fate": {"H-covered Ru": {"r²SCAN+rVV10": ["doesn't stay", "doesn't stay", "doesn't stay"], "rev-vdW-DF2": ["doesn't stay", "doesn't stay", "doesn't stay"], "optB88-vdW": ["doesn't stay", "doesn't stay", "doesn't stay"]}, "SiO₂": {"r²SCAN+rVV10": ["stays", "is thinned by heat", "is thinned by heat"], "rev-vdW-DF2": ["stays", "is thinned by heat", "is thinned by heat"], "optB88-vdW": ["stays", "is thinned by heat", "is thinned by heat"], "HSE06-D3(BJ)": ["stays", "is thinned by heat", "is thinned by heat"], "ωB97M-V": ["stays", "is thinned by heat", "is thinned by heat"]}}, "log10_of_the_precursor's_uptake_on_H-covered Ru_over_that_on_SiO₂": {"without the inhibitor": {"r²SCAN+rVV10": ["-5.8 to -1.2", "-7.3 to -1.0", "-8.2 to -0.9"], "rev-vdW-DF2": ["-9.4 to -2.0", "-10.0 to -1.7", "-10.4 to -1.5"], "optB88-vdW": ["-10.0 to -2.6", "-11.1 to -2.7", "-11.4 to -2.4"], "spread": [4.2, 3.8, 3.2]}}, "at_400_C": {"the inhibitor": "By r²SCAN+rVV10, on H-covered Ru the inhibitor doesn't stay, and on SiO₂ it is thinned by heat. On SiO₂ the inhibitor's own barrier is rough, as its top is no saddle. On SiO₂ heat removes a better-held molecule of the layer in very roughly 10^-2 s (C₃H₉OSi* + H* → C₃H₁₀OSi, +2.2 eV), but that uses up the acidic H, and so only thins it. What that leaves can differ from the calculated gap.", "without the inhibitor": "By r²SCAN+rVV10, on H-covered Ru the precursor is taken up by reacting (MoCl₅ → MoCl₄* + Cl*), at about 10^-5 s⁻¹, or at about 10^1 s⁻¹ if that product, which can fall back, is used up at once. On H-covered Ru every H is taken to stay, but some may leave as H₂ at this temperature, and the uptake at the freed atoms, which is left out, could be far faster and so overturn any lead of the other face's. On SiO₂ the precursor is taken up by reacting (O–H* + MoCl₅ → O–MoCl₄* + HCl), at about 10^2 s⁻¹. On SiO₂ that reaction may have an easier way than the one that is given, so the rate may be too low. Its calculated uptake is at least tenfold faster on SiO₂ by all 3 methods."}}}